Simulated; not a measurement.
{"formula": "SrNb2O6", "space_group": "P2_1/c", "property": "pair of antisites", "of": {"defect": "Nb and Sr on each other's sites", "charge": 0}, "method": {"name": "r²SCAN supercell, relaxed in a fixed cell", "program": "dft", "known_error": "It wasn't checked against measurement; in seven tests a larger cell changed it by up to 0.34 eV, and may change it by more where the two atoms aren't neighbours or leave their sites."}, "notes": ["Two nearby atoms of unlike elements, from among Nb and Sr, were exchanged in a supercell of 72 atoms that repeats every 9.5 Å, and all atoms were relaxed in the fixed cell.", "Only the neutral defect was calculated, though in a crystal with a gap a charged one may cost less.", "An element's sites are numbered in the order in which the structure lists them.", "The remaining notes are on the crystal's structure and ground state.", "In a wide-gap oxide of Ti, V, Nb, Ta, Mo or W, the gap in r²SCAN is typically 0 to 15% below the measured edge of absorption, by our tests."], "structure": {"cell": {"a": 7.717, "b": 5.601, "c": 11.046, "beta": 90.32}, "sites": [["Sr", "4e", 0.2499, 0.0352, 0.0391], ["Nb", "4e", 0.0122, 0.5258, 0.144], ["Nb", "4e", 0.4765, 0.0336, 0.3573], ["O", "4e", 0.0336, 0.7187, 0.9743], ["O", "4e", 0.0483, 0.6373, 0.712], ["O", "4e", 0.2486, 0.1408, 0.3711], ["O", "4e", 0.2508, 0.0328, 0.6462], ["O", "4e", 0.4491, 0.6421, 0.7129], ["O", "4e", 0.4668, 0.7195, 0.9743]], "relaxed_in": "r²SCAN", "starting_structure": "a measured one from the Crystallography Open Database"}, "values": {"energy_to_exchange_two_nearby_atoms_eV": 4.48}, "ground_state": {"method": "r²SCAN", "program": "dft", "energy_above_hull_meV_per_atom": 0, "magnetic_order": "none"}, "notes_on_the_results": {"notes": ["The cheapest pair is Nb1–Sr (3.50 Å), whose exchange takes 4.48 eV.", "The mean distance to the atoms that were nearest to each site goes from 1.93 to 2.39 Å with Sr on Nb1's site (4 O, which end at 2.27 to 2.47 Å) and from 2.60 to 2.47 Å with Nb on Sr's site (8 O, which end at 1.80 to 3.40 Å). The distances that shorten by 0.4 Å or more, to under 3.6 Å, are 1 Nb–O from 2.69 to 1.80 Å, 2 Nb–O from 2.59 to 1.88 Å, 1 Nb–O from 2.54 to 2.09 Å, 1 Nb–Nb from 3.77 to 3.25 Å, 1 Nb–Sr from 3.97 to 3.56 Å, 1 O–Sr from 3.92 to 3.20 Å and 10 more, which may include new bonds. Besides, 1 Nb and 1 O move by 0.6 to 1.3 Å.", "The crystal's gap in r²SCAN is 3.53 eV, and the swap leaves no level deep in it, and no free electrons or holes.", "A learned potential (PET-OMat) gave DFT its first guesses, and found no other low minimum by pushing the atoms around this pair, leaving aside any in which it goes back. Also relaxed: Nb2–Sr (3.68 Å) from a pushed guess, 0.12 eV higher; Nb1–Sr (3.77 Å), 0.16 eV higher; Nb2–Sr (3.60 Å), 0.26 eV higher; Nb1–Sr (3.59 Å) from its first guess, 0.26 eV higher; Nb2–Sr (3.92 Å), 0.32 eV higher; Nb2–Sr (3.69 Å), 0.43 eV higher; Nb1–Sr (3.59 Å) from a pushed guess, 0.50 eV higher; Nb2–Sr (3.68 Å) from its first guess, 0.77 eV higher."]}, "run_times": {"this_property": ["The learned potential PET-OMat, relaxations of a supercell with an antisite pair (72 atoms, 7 defect positions): 2.6 min on 16 vCPUs (AMD EPYC).", "r²SCAN relaxation in a fixed cell, 5 runs (72 atoms, 9 k-points): from 1.8 min to 3.4 min (both of those: 7 steps) on 4 vCPUs, summing to 13 min.", "r²SCAN relaxation in a fixed cell, 4 runs (72 atoms, 9 k-points): from 32 s to 38 s (both of those: 8 steps) on 16 vCPUs (AMD EPYC), summing to 2.4 min.", "r²SCAN relaxation in a fixed cell (72 atoms, 9 k-points, 6 steps): 4 s on one H100 GPU.", "r²SCAN single point, 7 runs: from 13 s (36 atoms, 18 k-points) to 2.9 min (72 atoms, 9 k-points, spin-polarised) on 4 vCPUs, summing to 12 min.", "r²SCAN single point, 8 runs (72 atoms, 9 k-points, spin-polarised): 27 to 82 s each on 16 vCPUs, summing to 5.0 min.", "r²SCAN single point, 7 runs (72 atoms): from 4 s (18 k-points) to 4 s (9 k-points, spin-polarised) on one H100 GPU, summing to 27 s.", "Together these used 4.3 vCPU-hours and 32 s of an H100.", "Its runs, timed or not, include those on the perfect crystal."]}}